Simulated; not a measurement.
{"formula": "SrGe2", "space_group": "P-3m1", "property": "relaxed structure and ground state", "method": {"name": "OFR2", "program": "VASP 6.6.1", "in_general": "The crystal is relaxed with density functional theory in VASP, a plane-wave PAW code, using OFR2, a meta-GGA functional that takes the density's Laplacian in place of the orbitals' kinetic energy, with spin. DFT starts from a learned potential's guess (PET-MAD or PET-OMat) where that lies near the starting structure, and from the starting structure too where the guess goes far. A few collinear magnetic orders are tried wherever a moment survives, and the relaxation keeps the starting symmetry unless such an order lowers it. All this is at 0 K, for perfectly ordered crystals, without zero-point energy, spin–orbit coupling, a Hubbard U or long-range dispersion forces. VASP gives the energies, forces and stresses, and our own optimiser moves the atoms and the cell, with the stress corrected for the finite cutoff. In our tests 14 of 17 magnets with up to four atoms gave a result, for 4 to 38 core-hours each, and most larger ones hadn't after three hours on 16 CPUs. Its stress missed its energy's slope by enough to move the volumes of elemental H, Mn and Fe by 4 to 5%, and its forces on Zr were noisy by up to 0.08 eV/Å. Two elements that it doesn't take here converged in it to energies that seem too low by over 0.1 eV per atom, and a compound could do the same.", "caveats": ["In our tests this functional took one or more elements, which it isn't run on, to energies that seem too low by over 0.1 eV per atom. A compound could do the same."]}, "structure": {"cell": {"a": 4.088, "c": 5.121}, "sites": [["Sr", "1a", 0, 0, 0], ["Ge", "2d", "1/3", "2/3", 0.4043]], "relaxed_in": "OFR2", "starting_structure": "a measured one from the Crystallography Open Database", "before_relaxation": {"space_group": "P-3m1", "cell": {"a": 4.104, "c": 5.165}, "sites": [["Sr", "1a", 0, 0, 0], ["Ge", "2d", "1/3", "2/3", 0.406]]}}, "values": {"volume_Å3_per_atom": 24.71, "density_g_per_cm3": 5.22, "formation_energy_eV_per_atom": -0.539, "band_gap_eV": 0.0, "magnetic_order": "none"}, "measured": ["Measured at an unlisted temperature: a = 4.104 Å and c = 5.165 Å (Zeitschrift für Naturforschung B 34, 524, 1979; COD 7221212). That crystal was made under high pressure. The relaxed volume is 1.6% smaller. In the measured cell, the relaxed fractional coordinates put every atom within 0.01 Å of its measured place."], "notes_on_the_results": {"notes": ["Relaxed SrGe₂: space group P-3m1, 3 atoms in the primitive cell, 24.71 Å³ per atom, 5.22 g/cm³", "Neighbours: Sr has 6 Ge at 3.14 Å [octahedron, angles 81 to 99°]. Ge has 3 Ge at 2.56 Å and 3 Sr at 3.14 Å.", "Formation energy: −0.539 eV per atom, from fcc Sr (space group Fm-3m) and Ge (space group Fd-3m).", "Magnetism: no moments survive from a start with parallel spins.", "Band gap (OFR2): none, as the valence and conduction bands overlap, by at least 0.41 eV. The density of states at the Fermi level, averaged over about 0.1 eV, is 0.11 per eV per atom."]}, "run_times": {"this_calculation": ["VASP, OFR2 single point (3 atoms, 72 k-points, spin-polarised, light settings): 33 min on 4 vCPUs (AMD EPYC).", "The learned potential PET-OMat, finite-difference Hessian to precondition DFT's relaxation, 3 runs (3 atoms): 9 to 12 s each on 4 vCPUs, summing to 31 s.", "VASP, OFR2 relaxation, 2 runs (3 atoms, 4 steps): 9.0 min (144 k-points) and 12 min (288 k-points) on 4 vCPUs (AMD EPYC).", "VASP, OFR2 relaxation (3 atoms, 1,764 k-points, 4 steps): 11 min on 16 vCPUs (AMD EPYC).", "VASP, OFR2 single point with band energies (3 atoms, 800 k-points, bands at 890 k-points): 7.3 min on 16 vCPUs (AMD EPYC).", "Together these used 8.4 vCPU-hours."]}}